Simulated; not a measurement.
{"material": "amorphous Ge₁₉Se₅₅Te₂₆", "nominal_atomic_percent": {"Ge": 19.0, "Se": 55.0, "Te": 26.0}, "how_its_cells_were_made": "A learned potential (a NEP) cooled 6 melts of about 100 atoms (starting temperature 1200 K) at 0.7 K/ps, under 0.3 GPa, and another, PET-MAD, annealed them. VASP, in r²SCAN+rVV10 without spin, then relaxed each glass's atoms and volume at 0 K. The melts were cooled under a load, which was chosen to bring six trial glasses near their measured densities. So fast a quench leaves more disorder than a real glass has, and the composition may really crystallise or unmix.", "cell": "Number 1 of 6. One cell's values scatter about the glass's.", "atoms_in_the_cell": {"Ge": 19, "Se": 55, "Te": 26}, "structure": {"method": "A learned potential's quench, last relaxed in r²SCAN+rVV10 by our DFT code.", "cubic_cell_side_angstrom": 14.772, "positions_angstrom": {"Ge": [[1.13, 6.04, 5.3], [6.74, 11.09, 5.3], [13.2, 2.29, 9.21], [9.3, 14.21, 0.06], [10.82, 11.26, 13.37], [3.92, 11.79, 7.28], [4.28, 9.36, 0.22], [6.92, 13.07, 8.62], [11.3, 0.13, 6.88], [0.32, 10.71, 8.42], [0.1, 4.78, 8.56], [9.8, 10.02, 4.04], [2.41, 0.12, 0.16], [6.46, 4.25, 5.67], [8.52, 13.22, 11.35], [6.48, 3.86, 10.76], [13.02, 8.37, 12.6], [4.32, 12.22, 13.87], [12.26, 12.07, 6.54]], "Se": [[13.39, 14.11, 5.96], [11.09, 3.7, 3.07], [13.08, 10.53, 13.64], [0.58, 13.45, 0.69], [5.62, 6.07, 11.04], [7.07, 8.77, 5.85], [11.18, 11.92, 4.42], [1.58, 12.11, 6.94], [8.13, 0.07, 9.63], [3.02, 14.76, 4.21], [10.93, 12.97, 8.25], [1.61, 12.13, 2.38], [7.26, 11.43, 10.35], [9.53, 9.37, 12.61], [4.3, 9.71, 2.55], [2.24, 8.15, 5.32], [9.83, 0.5, 5.03], [12.69, 8.61, 10.27], [13.26, 9.99, 7.05], [5.43, 2.76, 8.88], [2.53, 10.65, 13.95], [10.36, 12.19, 0.73], [10.8, 1.18, 14.15], [10.86, 12.91, 11.66], [7.48, 13.92, 13.34], [4.02, 7.18, 14.12], [6.11, 10.71, 14.18], [14.26, 6.46, 7.0], [13.83, 0.77, 10.93], [8.99, 2.62, 13.8], [5.82, 2.87, 3.85], [5.82, 2.59, 12.68], [1.35, 8.73, 9.21], [14.47, 12.02, 10.29], [4.8, 9.86, 8.33], [4.38, 13.8, 0.87], [4.65, 13.79, 8.36], [0.57, 7.8, 12.82], [11.06, 2.01, 8.28], [11.88, 4.92, 4.96], [11.56, 6.58, 13.34], [9.41, 9.07, 6.2], [7.86, 11.16, 3.2], [4.67, 5.58, 6.56], [0.21, 2.55, 7.64], [8.82, 3.84, 10.48], [4.34, 13.44, 11.84], [14.66, 5.38, 3.36], [7.24, 2.72, 7.37], [8.41, 8.54, 0.82], [7.97, 12.67, 6.54], [12.94, 4.53, 9.93], [8.16, 5.78, 5.06], [2.53, 3.03, 10.78], [4.48, 11.72, 4.98]], "Te": [[8.06, 6.21, 14.66], [3.59, 3.8, 13.02], [0.35, 5.25, 12.62], [14.1, 11.81, 3.48], [14.71, 8.46, 1.02], [9.93, 4.55, 6.52], [11.73, 1.32, 3.52], [2.11, 2.53, 1.21], [9.37, 6.46, 10.27], [0.56, 14.23, 9.3], [7.88, 0.19, 2.09], [4.93, 1.08, 5.55], [8.07, 2.9, 1.41], [1.13, 1.62, 3.67], [4.46, 7.68, 4.19], [13.17, 4.99, 14.53], [2.76, 4.05, 5.62], [10.82, 8.6, 2.1], [6.97, 6.96, 9.07], [5.53, 5.71, 0.83], [1.6, 6.34, 1.73], [2.36, 5.41, 9.69], [10.25, 9.51, 10.15], [2.22, 0.02, 12.28], [3.25, 9.95, 10.38], [13.67, 9.03, 3.52]]}}, "density": {"method": "The volume that VASP's r²SCAN+rVV10 gave after the learned potential's quench.", "known_error": "It was about 4% under the measured density in 32 chalcogenide glasses and films.", "g_per_cm3": 4.66}, "thermal_conductivity": {"method": "Calculated by the harmonic theory of Allen and Feldman, in r²SCAN+rVV10 without spin, by our plane-wave PAW DFT code. That relaxed the cell's atoms again at its volume, to 0.003 eV/Å, and found its force constants by perturbation theory, at 300 eV and Γ. They were interpolated to 4×4×4 wavevectors, with the long-ranged forces of the Born charges. A mode's diffusivity sums its couplings to the others by the heat flux, and we gave that sum's delta function a Gaussian's standard deviation of 0.33 meV, which is four spacings of the lower half of the modes. The modes have Bose–Einstein statistics, and the structure is frozen at every temperature. Anharmonicity, the long free paths of sound waves, any electrons' heat and a film's interfaces are left out.", "known_error": "It usually reads low, and it failed its check on changes. For about 35 chalcogenide glasses and films at room temperature, it gave a median of about 0.75 of the measured value, and 0.6 to 1.15 for eight in ten. Most bulk selenides read about 0.7, as did Ge₂Sb₂Te₅, the best-measured film, while one laboratory's films and two Te-rich glasses mostly read high. It followed the changes among bulk Ge–Ga–Se glasses, but among like tellurides it did worse than assuming none. Other temperatures are unchecked, and many such glasses soften or crystallise below 600 K.", "at_300_k_w_per_m_k": 0.125, "along_x_y_and_z_at_300_k_w_per_m_k": [0.129, 0.117, 0.13], "by_temperature_w_per_m_k": {"100 K": 0.115, "150 K": 0.121, "200 K": 0.123, "250 K": 0.125, "300 K": 0.125, "400 K": 0.126, "500 K": 0.126, "600 K": 0.127}}, "dielectric_response": {"method": "Perturbation theory in r²SCAN+rVV10 by our DFT code, on one shifted k-point, with the ions' part from the harmonic modes at Γ. One soft mode can dominate that part in a cell.", "known_error": "These weren't checked against measurements, and defect levels in a quenched cell's gap can inflate them. In 99 chalcogenide cells the electronic constant was a median 6% above that of a method in VASP, and the static one 9%.", "electronic_dielectric_constant": 8.4, "static_dielectric_constant": 12.3, "mean_born_charges_e": {"Ge": 2.41, "Se": -1.07, "Te": 0.5}}, "run_times": ["r²SCAN+rVV10 relaxation, perturbation theory with a field and Allen–Feldman sums in our DFT code (100 atoms): 1,091 s on 16 vCPUs (AMD EPYC)."]}